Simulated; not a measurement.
{"formula": "ZnWO4", "space_group": "P2/c", "property": "sound speeds, the Debye temperature, and rough estimates of the thermal conductivity", "method": {"name": "Christoffel's equation for sound, starting from the crystal as relaxed in revTPSS", "program": "VASP 6.6.1", "run_in": "revTPSS", "by_quantity": ["Debye temperature, longitudinal speed of sound, transverse speed of sound: revTPSS, from the elastic constants"], "in_general": "The elastic constants, from strained cells in the ground state's own method, give the speeds and the Debye temperature. Cahill's model gives the conductivity of a glass, and Slack's formula a rough one for the crystal, with no scattering calculated and the anharmonicity guessed from Poisson's ratio. In our test on 51 measured crystals, with r²SCAN's elastic constants, Slack's was typically off by a factor of 2.6, either way. The ground state's own program gives the stresses. Our own scripts fit the elastic constants to them, and apply the published formulas."}, "values": {"longitudinal_sound_speed_of_a_polycrystal_in_km/s": 5.4, "shear_sound_speed_of_a_polycrystal_in_km/s": 2.65, "Debye_mean_of_the_sound_speeds_in_km/s": 2.95, "highest_sound_speed_in_any_direction_in_km/s": 6.11, "lowest_sound_speed_in_any_direction_in_km/s": 1.92, "acoustic_impedance_of_a_polycrystal_in_MRayl": 42.3, "Debye_temperature_from_the_elastic_constants_in_K": 394, "least_lattice_thermal_conductivity_at_300_K_by_Cahill's_model_in_W/(m_K)": 1.04, "lattice_thermal_conductivity_at_300_K_by_Slack's_formula_in_W/(m_K)": 3.2}, "structure": {"cell": {"a": 4.702, "b": 5.73, "c": 4.93, "beta": 90.57}, "sites": [["Zn", "2e", 0, 0.178, 0.25], ["W", "2f", 0.5, 0.682, 0.25], ["O", "4g", 0.2431, 0.1229, 0.5981], ["O", "4g", 0.2835, 0.3947, 0.0646]], "relaxed_in": "revTPSS", "starting_structure": "a measured one from the Crystallography Open Database"}, "notes_on_the_results": {"notes": ["Sound, from the elastic constants by VASP's revTPSS: in a polycrystal 5.40 km/s lengthwise and 2.65 in shear, from a bulk modulus of 155 GPa, a shear modulus of 54.9 GPa and a density of 7.83 g/cm³. Its acoustic impedance is 42.3 MRayl.", "The three waves' speeds in km/s are 5.42, 2.97 and 1.96 along a; 5.17, 2.93 and 1.92 along b; 6.01, 2.97 and 2.91 along c. Over all directions they range from 1.92 to 6.11.", "Debye temperature: 394 K, from a mean speed of 2.95 km/s, which is over the single crystal's directions and weights the slowest waves most.", "Cahill's model gives 1.04 W/(m K) at 300 K for the conductivity that its lattice would have as a glass, which is roughly the least that it could have.", "Slack's formula gives 3.2 W/(m K) at 300 K, for 12 atoms in the primitive cell and a Grüneisen parameter of 2.06, which is only guessed from Poisson's ratio, 0.34. No scattering of phonons was calculated."]}, "run_times": {"this_calculation": ["The learned potential PET-OMat, finite-difference Hessian to precondition DFT's relaxation, 9 runs (12 atoms): 8 to 12 s each on 4 vCPUs (AMD EPYC), summing to 98 s.", "VASP, revTPSS relaxation in a fixed cell for the elastic constants, 9 runs (12 atoms, 150 k-points): from 3.0 min (2 steps) to 10 min (5 steps) on 16 vCPUs, summing to 58 min.", "Together these used 16 vCPU-hours."]}}